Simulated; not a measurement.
{"formula": "SrZrTeO6", "space_group": "P-31c", "property": "electric field gradients and quadrupole couplings", "method": {"name": "r²SCAN", "program": "dft", "known_error": "In our tests on 74 crystals, 83 quadrupole couplings of various elements lay typically 10% from the measured ones, and within 25% four times in five, though small ones can be far off."}, "notes": ["The gradients are for atoms at rest. Vzz is the tensor's principal value of largest size. A coupling is the size of eQVzz/h, for the isotope's tabulated quadrupole moment Q (Stone, IAEA, INDC(NDS)-0833, 2021).", "Spin–orbit coupling is left out, which can move the gradients at and beside Te. In our tests it moved some heavy elements' by next to nothing, and Bi's in Bi₂Se₃ by over half.", "The remaining notes are on the crystal's structure and ground state.", "The gap in r²SCAN is typically 20 to 30% too narrow, by our tests."], "values": {"sites": {"Sr": {"Vzz_1e21_V_per_m2": -1.69, "asymmetry": 0.0, "isotope": "87Sr", "quadrupole_coupling_size_MHz": 12.5, "highest_NQR_line_MHz": 2.08}, "Zr": {"Vzz_1e21_V_per_m2": 8.49, "asymmetry": 0.0, "isotope": "91Zr", "quadrupole_coupling_size_MHz": 36.1, "highest_NQR_line_MHz": 10.8}, "Te": {"Vzz_1e21_V_per_m2": 0.82, "asymmetry": 0.0}, "O": {"Vzz_1e21_V_per_m2": 9.86, "asymmetry": 0.16, "Vzz_axis": "towards a neighbouring Te", "isotope": "17O", "quadrupole_coupling_size_MHz": 6.1, "highest_NQR_line_MHz": 1.82}}}, "structure": {"cell": {"a": 5.418, "c": 10.512}, "sites": [["Sr", "2b", 0, 0, 0], ["Zr", "2c", "1/3", "2/3", 0.25], ["Te", "2d", "2/3", "1/3", 0.25], ["O", "12i", 0.0242, 0.3891, 0.6465]], "relaxed_in": "r²SCAN", "starting_structure": "a calculated one from the Alexandria database"}, "ground_state": {"method": "r²SCAN", "program": "dft", "energy_above_hull_meV_per_atom": 21, "magnetic_order": "none"}, "notes_on_the_results": {"notes": ["By Löwdin's projections, O's p orbital along the axis of Vzz holds 1.51 electrons, and the two across it 1.76 each on average. These counts move charge from anions to cations, so they compare only between sites with like neighbours, and to about 0.03 electron. In our tests such counts followed large changes of a gradient, but not always those of about 10%."]}, "run_times": {"this_property": ["r²SCAN single point with electric field gradients (18 atoms, 196 k-points): 12 s on 4 vCPUs (AMD EPYC).", "r²SCAN single point (18 atoms, 196 k-points): 21 s on 4 vCPUs (AMD EPYC).", "Together these used 2.2 vCPU-minutes."]}}